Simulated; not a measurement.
{"formula": "TlScS2", "space_group": "P6_3/mmc", "property": "orbital make-up of the electronic states", "method": {"name": "r²SCAN, with Löwdin's projections of the states", "program": "our DFT code", "known_error": "In our tests on 61 crystals, our DFT code and VASP agreed within 0.05 eV on a centre and 1 point on a share nine times in ten, but another choice of orbitals often changes a share by 10 to 60% of itself, and typically moves a centre by 0.1 eV, or by 0.3 for an early metal's d and 0.7 for a metal's p."}, "notes": ["Our DFT code projects the states on free atoms' orbitals, made orthogonal by Löwdin's method, and our own script averages over energy, so counts and shares are approximate.", "A shell's centre is the mean energy of the middle 80% of its filled states, over all its element's atoms, and its marks are the means around their 10% and 90% points. Its count includes its share of the bonds, so a formally empty shell has one too.", "Energies are from the valence-band top, and states are counted down to −17 eV. A shell may have gaps between its marks, so its centre is a mean and needn't be a level. Weight in a distant band can pull a mark far out, and the centre too.", "The shares of the highest filled and the lowest empty state are means over any states that are degenerate with them. Those within 0.3 eV can differ, since a flatter band nearby can outweigh that state.", "The rest of the states lies in shells that aren't named, such as most elements' outer s, or in no orbital, as between the atoms. Most metals' empty p shells aren't projected on, so their neighbours' counts and shares take in part of that weight.", "The d shell of Sc is wide enough to take in part of the neighbours' states, so its weight in the filled states can be too high.", "These states are calculated without spin–orbit coupling, which would split Tl 6p.", "The remaining notes are on the crystal's structure and ground state.", "With spin–orbit coupling a gap in r²SCAN is usually too narrow, so it needn't be nearer the real one than the gap without."], "caution": "The crystal's structure or ground state is in some doubt; see the notes after the results.", "values": {"filled_shells": {"Tl 6s": {"electrons_per_atom": 1.8, "centre_eV": -4.93, "lower_mark_eV": -6.8, "upper_mark_eV": -1.7}, "Tl 6p": {"electrons_per_atom": 0.9, "centre_eV": null, "lower_mark_eV": null, "upper_mark_eV": -2.3}, "Sc 3d": {"electrons_per_atom": 1.6, "centre_eV": null, "lower_mark_eV": null, "upper_mark_eV": -1.8}, "S 3p": {"electrons_per_atom": 4.8, "centre_eV": -2.78, "lower_mark_eV": -4.6, "upper_mark_eV": -1.5}}, "shares_within_0.3_eV_of_the_valence_band_top_percent": {"S 3p": 79, "Tl 6s": 17, "Sc 3d": 2, "Tl 6p": 1, "the rest": 2}, "shares_within_0.3_eV_of_the_conduction_band_bottom_percent": {"Tl 6p": 54, "Sc 3d": 25, "S 3p": 10, "Tl 6s": 1, "the rest": 10}, "shares_of_the_highest_filled_state_percent": {"S 3p": 81, "Tl 6s": 18, "the rest": 1}, "shares_of_the_lowest_empty_state_percent": {"Tl 6p": 66, "S 3p": 19, "Sc 3d": 2, "Tl 6s": 1, "the rest": 12}}, "structure": {"cell": {"a": 3.785, "c": 14.961}, "sites": [["Tl", "2c", "1/3", "2/3", 0.25], ["Sc", "2a", 0, 0, 0], ["S", "4f", "1/3", "2/3", 0.5945]], "relaxed_in": "r²SCAN", "starting_structure": "a calculated one from the Materials Project"}, "ground_state": {"method": "r²SCAN", "program": "our DFT code", "energy_above_hull_meV_per_atom": 0, "magnetic_order": "none"}, "notes_on_the_results": {"notes": ["Part of Tl 6p lies far down, among the s bands, which pull its lower mark down to −12.8 eV, and can pull its centre too, which comes out at −5.67 eV, so neither is given as a value.", "Part of Sc 3d lies far down, among the s bands, which pull its lower mark down to −9.9 eV, and can pull its centre too, which comes out at −3.26 eV, so neither is given as a value.", "The remaining notes are on the crystal's structure and ground state.", "Without spin–orbit coupling, a narrow gap in r²SCAN of a compound of Sb, Te, Hg or Tl can be too wide as well as too narrow."]}, "run_times": {"this_property": ["Our DFT code, r²SCAN single point with density of states (8 atoms, 192 k-points, 1,156-point k-mesh for the density of states): 7 s on 16 vCPUs (AMD EPYC)."]}}